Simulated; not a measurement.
{"formula": "Li2TeO3", "space_group": "C2/c", "property": "refractive index and optical absorption", "method": {"name": "r²SCAN+rVV10 by independent particles, moved to HSE06's gap, without excitons, local fields, phonons or spin–orbit coupling", "program": "dft", "known_error": "In our tests on 54 crystals with direct gaps over 1.2 eV, it missed the refractive index measured below the gap by 3% on average, while Abbe numbers were about a quarter too high, and absorption near the edge was often only half the measured."}, "notes": ["Local fields would lower the index and the absorption most for light polarised perpendicular to its layers. In our tests on four layered semiconductors, that index less the one within the layers was 0.2 to 0.6 too high, so a large birefringence may be half the real one, and a small one many times too small or of the wrong sign. If p, d or f levels of Te form a band edge, spin–orbit coupling mixes them, which can shrink the spread between polarisations.", "Coordinates of k are in the reciprocal axes of the conventional cell.", "The remaining notes are on the crystal's structure and ground state.", "The gap in r²SCAN+rVV10 is typically 20 to 30% too narrow, by our tests."], "values": {"refractive_index_at_long_wavelengths": 1.83, "electronic_permittivity": 3.36, "refractive_index_at_589_nm": 1.87, "refractive_index_at_589_nm_by_polarisation": {"at 28° from c": 1.77, "along b": 1.92, "at 22° from a": 1.93}, "birefringence_at_long_wavelengths": 0.144, "birefringence_at_589_nm": 0.158, "abbe_number": 28, "onset_of_direct_absorption_at_1_per_μm_eV": 4.92, "onset_above_band_gap_eV": 0.17, "onset_of_direct_absorption_at_10_per_μm_eV": 4.93, "direct_absorption_at_589_nm_per_μm": 0, "efficiency_of_an_ideal_solar_cell_0.5_μm_thick_by_direct_absorption_percent": 0.0}, "structure": {"cell": {"a": 4.993, "b": 9.501, "c": 13.363, "beta": 95.75}, "sites": [["Li", "8f", 0.2081, 0.2536, 0.3196], ["Li", "8f", 0.2087, 0.0616, 0.8168], ["Te", "8f", 0.2428, 0.4032, 0.9137], ["O", "8f", 0.1321, 0.4054, 0.6076], ["O", "8f", 0.1789, 0.053, 0.6687], ["O", "8f", 0.1824, 0.2449, 0.1712]], "relaxed_in": "r²SCAN+rVV10", "starting_structure": "a calculated one from the Materials Project"}, "ground_state": {"method": "r²SCAN+rVV10", "program": "dft", "energy_above_hull_meV_per_atom": 0, "magnetic_order": "none"}, "notes_on_the_results": {"notes": ["Every transition is moved up by 0.82 eV, which makes the least direct gap 4.92 eV, as in HSE06. The band gap in HSE06 is 4.75 eV, and without phonons nothing is absorbed between the two.", "The transition across r²SCAN+rVV10's least direct gap, at a point near k = (0.43, 0.38, 0.31), is allowed: its Kane energy 2|p|²/m is 1.20 eV, as a mean over polarisations.", "Some polarisation reaches 1 per μm at 4.92 eV, and at 5.04 eV all of them do, a spread of 0.12 eV. The first polarisation lies along b and the last nearly perpendicular to the ab plane, 90° apart.", "Up to 12 eV, the mean ε₂, smoothed, has peaks of 1.7 at 5.1 eV, 3.8 at 7.2 eV and 4.3 at 8.9 eV.", "The onsets share the error of HSE06's gap. In our tests on crystals other than halides to which it gave 4 to 6 eV, HSE06 missed 14 measured band gaps by 0.4 eV on average, nearly always too narrow, and 28 edges of absorption by as much, either way."]}, "run_times": {"this_property": ["HSE06 single point with band energies (24 atoms, 24 k-points, bands at 4 k-points): 25 s on 16 vCPUs (AMD EPYC).", "r²SCAN+rVV10 single point with independent-particle optics, 2 runs (24 atoms, 54 k-points): 16 s (1 k-point for the optics, 41 empty bands) and 2.5 min (70 empty bands) on 16 vCPUs (AMD EPYC).", "Together these used 51 vCPU-minutes."]}}